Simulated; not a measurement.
{"formula": "Hf2ZrPtAu2Al3", "space_group": "Amm2", "property": "surface energy and work function", "of": {"face": "(0 1 0)", "termination": "Hf, with Au at 0.44 Å beneath it as cut"}, "method": {"name": "r²SCAN on a slab", "program": "dft", "known_error": "In our r²SCAN tests, work functions were 0.2 eV too low on average and up to 0.7 (37 faces of 16 crystals), and five elements' mean surface energies within 21% of measurement; compounds' are untested."}, "notes": ["The surface stress is rough: in our test on one face of a metal, it went from 0.8 to 1.9 N/m with the mesh and the thickness.", "The slab is bare and stoichiometric. A learned potential (PET-OMat) chose its cut and starting positions, from which r²SCAN relaxed it. A reconstruction may have been missed, and no other thickness was tried.", "The values leave out spin–orbit coupling."], "structure": {"cell": {"a": 4.102, "b": 11.735, "c": 6.722}, "sites": [["Hf", "4d", 0, 0.2062, 0], ["Zr", "2a", 0, 0, 0.3793], ["Pt", "2a", 0, 0, 0.7984], ["Au", "4e", 0.5, 0.1686, 0.2924], ["Al", "2b", 0.5, 0, 0.0384], ["Al", "4e", 0.5, 0.1211, 0.6711]], "relaxed_in": "r²SCAN", "starting_structure": "a calculated one from the Open Quantum Materials Database", "slab": {"atoms": 27, "thickness_A": 17.6, "surface_cell": {"a": 4.1, "b": 6.72, "gamma": 90.0}}}, "values": {"surface_energy_J_per_m2": 2.11, "work_function_eV": 3.68, "tensile_surface_stress_averaged_over_directions_N_per_m": 1.5, "outer_atoms_move_out_from_slab_middle_A": {"Hf": -0.23}}, "ground_state": {"method": "r²SCAN", "program": "dft", "energy_above_hull_meV_per_atom": 0, "magnetic_order": "none"}, "notes_on_the_results": {"notes": ["The cut breaks 14.5 Hf–Al (3.10 Å), 14.5 Hf–Au (2.88 Å), 7.3 Au–Al (2.60 Å), 7.3 Hf–Hf (3.52 Å) and 7.3 Hf–Zr (3.54 Å) bonds per nm², for the two new faces together.", "Another cut of this face gives 2.03 J/m², as the mean of its two sides.", "Another cut of this face gives 2.08 J/m², as the mean of its two sides."]}, "run_times": {"this_property": ["The learned potential PET-OMat, first guess at the structure, which DFT may not use (9 atoms): 10 s on 4 vCPUs (AMD EPYC).", "The learned potential PET-OMat, screening and relaxations of candidate slabs, 3 runs (at most 112 atoms): from 56 s (1 face) to 3.7 min (12 faces) on 16 vCPUs (AMD EPYC), summing to 6.0 min.", "r²SCAN relaxation in a fixed cell, 6 runs (cell with vacuum): from 40 s to 1.7 min (both of those: 27 atoms, 54 k-points, 5 steps) on 16 vCPUs, summing to 6.9 min.", "r²SCAN single point, 10 runs: from 22 s (9 atoms, 1,225 k-points) to 2.6 min (54 atoms, 70 k-points, cell with vacuum) on 16 vCPUs, summing to 11 min.", "Together these used 6.4 vCPU-hours.", "These runs were for 6 cuts of its faces together."]}}